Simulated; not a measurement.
{"formula": "BaMg2(PO4)2", "space_group": "P-3", "property": "elastic stiffness", "method": {"name": "r²SCAN, from the stresses under strains of about 1% with the atoms relaxed, at 0 K", "program": "dft", "known_error": "In our tests of r²SCAN on semiconductors and insulators without moments, the bulk modulus was typically 6% from the measured one (167 crystals), and the shear modulus 4%, mostly too high (57)."}, "notes": ["The constants are the independent ones, in Voigt's notation, with x along a and y in the plane of a and b.", "The first three moduli are a polycrystal's, as Hill's means of Reuss's and Voigt's bounds, and they give the sound speeds and the Debye temperature. The hydrostatic bulk modulus is a single crystal's, in the limit of zero pressure. The minimum conductivity is Cahill's estimate of what vibrations alone would carry in the same solid fully disordered, at high temperature, and isn't the crystal's.", "An elastically stable crystal can still have unstable vibrations.", "The remaining notes are on the crystal's structure and ground state.", "The gap in r²SCAN is typically 20 to 30% too narrow, by our tests."], "values": {"bulk_modulus_GPa": 73.5, "shear_modulus_GPa": 25.4, "young_modulus_GPa": 68.3, "poisson_ratio": 0.35, "elastically_stable": true, "elastic_constants_GPa": {"C11": 117, "C12": 58.1, "C13": 53.0, "C33": 103, "C44": 22.0, "C14": 3.9, "C15": -3.6}, "density_g_per_cm3": 3.13, "hydrostatic_bulk_modulus_GPa": 73.3, "bulk_modulus_bounds_GPa": [73.3, 73.8], "shear_modulus_bounds_GPa": [24.7, 26.1], "universal_anisotropy_index": 0.3, "bulk_over_shear_modulus": 2.9, "young_moduli_along_x_y_z_GPa": [76.3, 76.3, 70.4], "linear_compressibilities_along_x_y_z_per_TPa": [4.03, 4.03, 5.58], "longitudinal_sound_speed_km_per_s": 5.85, "transverse_sound_speed_km_per_s": 2.85, "mean_sound_speed_km_per_s": 3.2, "debye_temperature_K": 383, "minimum_lattice_thermal_conductivity_W_per_m_K": 1.0}, "structure": {"cell": {"a": 5.338, "c": 8.069}, "sites": [["Ba", "1a", 0, 0, 0], ["Mg", "2d", "1/3", "2/3", 0.3099], ["P", "2d", "1/3", "2/3", 0.7309], ["O", "2d", "1/3", "2/3", 0.5435], ["O", "6g", 0.0337, 0.438, 0.7984]], "relaxed_in": "r²SCAN", "starting_structure": "a calculated one, made by putting other elements into a structure from the Materials Project or the Crystallography Open Database and relaxing it with the learned potential PET-OMat"}, "ground_state": {"method": "r²SCAN", "program": "dft", "energy_above_hull_meV_per_atom": 26, "magnetic_order": "none"}, "notes_on_the_results": {"notes": ["The remaining notes are on the crystal's structure and ground state.", "The crystal lies 26 meV per atom above another structure of this formula, one from OQMD in space group R-3."]}, "run_times": {"this_property": ["r²SCAN relaxation in a fixed cell for the elastic constants, 3 runs (13 atoms, 150 k-points, 5 steps): 12 to 29 s each on 16 vCPUs (AMD EPYC), summing to 56 s.", "r²SCAN relaxation in a fixed cell for the elastic constants (13 atoms, 150 k-points, 5 steps): 4 s on one H100 GPU.", "r²SCAN relaxation in a fixed cell for the elastic constants (13 atoms, 150 k-points, 1 step): 9 s on 4 vCPUs (Intel Xeon Platinum 8488C).", "Together these used 16 vCPU-minutes and 4 s of an H100."]}}